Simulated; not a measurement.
{"film": "MoSi2", "face": "tetragonal MoSi₂(112)", "precursor": "Mo((CH3)3CN)2(N(CH3)2)2", "co_reactants": ["Si2Cl6", "H2"], "about": "A calculated cycle of thermal atomic layer deposition (ALD), in growth on one face of the film itself, so it says nothing of nucleation on another material. Its values are calculated, and use a measurement only where they say so. The precursor and the process may never have been tried, and volatility wasn't calculated. * marks an adsorbed species, (g) a gas and (s) a solid. Formulas show which atoms are joined, and no multiple bonds.", "caveat": "In rev-vdW-DF2's tests of this slab with Cl, CO and an adatom, a finer k-mesh than the energies' moved an energy of adsorption by up to 0.02 eV (1.8%), a wider cell (where the site was the same) by 0.03 eV (2.3%), and more held layers by 0.09 eV (7.4%), where the percentages are of those energies' mean size. Its outer atoms shift off their symmetric places, in patterns that lie within 0.02 eV a cell of one another. The film is taken to be this form of the crystal, though it may grow in another, or be amorphous.", "series": ["Thermal ALD on tetragonal MoSi₂(112) with Si2Cl6 and then H2, in which the metal's precursor changes", "Thermal ALD on tetragonal MoSi₂(112) from Mo((CH3)3CN)2(N(CH3)2)2, in which the co-reactant changes", "Thermal ALD from Mo((CH3)3CN)2(N(CH3)2)2 and Si2Cl6 and then H2, in which the film or its face changes"], "conditions": "Mo((CH3)3CN)2(N(CH3)2)2 at 10 Pa for 2 s, then Si2Cl6 at 100 Pa for 10 s, then H2 at 100 Pa for 10 s, each followed by 5 s in vacuum.", "method": {"slab": "The slab was cut from the crystal at rev-vdW-DF2's lattice (a = 3.215, c = 7.867 Å), and is 8.3 Å thick, with its lowest 57% of atoms held and Si outermost. In rev-vdW-DF2 it had the lowest surface energy of 19 endings of 9 low-index faces that aren't polar, each in its smallest cell, at chemical potentials midway between those of the film's equilibria with its two neighbouring solids.", "dft": "Plane-wave PAW DFT in our DFT code. Each adsorbed fragment and each step was calculated alone on a slab about 11 to 14 Å wide. Learned potentials proposed poses and paths, and rev-vdW-DF2 gave the structures and the adsorbates' harmonic vibrations. r²SCAN+rVV10, optB88-vdW and RPBE are single points on those. optB88-vdW is close kin to rev-vdW-DF2, so their agreement shows little. RPBE has no dispersion, and can leave a molecule unbound on those structures, which acts as a false barrier to its landing, so its kinetics means little for bulky precursors.", "network": "The steps were listed by rule: the loss of each ligand, the scissions of small fragments, chosen transfers of H and of ligands, and the ways to volatile products. A step outside that list may be faster. A metal complex or silane that any of our cycles doses is taken only in the pose in which it lands, even where a step makes it on the face. Some have a form that is lower by 0.2 to about 2 eV, so such a step can be far too slow. A larger ligand breaks down only by the one or two routes that a rough search with the learned potential PET-MAD found easiest, and takes H in one order. That choice matters: for one Ru precursor, adding other cycles' carbon fragments cut the growth 7 to 600 times, and the precursor's own deposition thousands of times.", "rates": "Harmonic transition-state theory, on the adsorbates' own modes less a saddle's lowest, with those under 50 cm⁻¹ raised to that, and ideal gases with their full entropy. There's no tunnelling, and equivalent paths count once. Diffusion and a molecule's landing in its adsorbed state are assumed to have no barrier. An atom joins or leaves a solid, with no barrier, as a bare adatom. On a flat face a lone one usually lies well above the solid, so the last ligand may leave more easily at a real step or island. A metal atom can also do so with one of the face's O, as at a kink, and in a further run with one halogen. Either can give etching, which may or may not be real. Where DFT's layers of a compound film's own elements, or of Al or Zn, gather into islands, atoms also pass straight between those and the solids, which can speed etching as well as growth, though a step's values are a lone adatom's. Other atoms first have to leave theirs.", "simulation": "Our own mean-field rate equations, with 15 sites a nm² and nothing fitted to measurements, ran from the clean face for up to 100 cycles. Residues can go on building up for thousands, so even a growth that isn't marked as still changing may later fall, or stop. By-products never return, one with a metal, Si or B but no C or H leaves no faster than its vapour pressure in that functional allows (where it isn't also a reactant, and the calculated solids and 100 Pa of O2 can make it up; RPBE's is often many powers of ten above the others', and can give false etching), and the face keeps its structure. In a cycle, residues stay on top and block the face, and a solid that their chemical potentials favour is only noted. The precursor was also run by itself, on the steps that all its cycles on this face share, and once more with its metal's carbides, nitrides, oxides and phosphides free to grow and one atomic layer of the film within reach. Any carbon of its own can also become graphite, with no barrier, in a third such run, and in no other. In those three its own O, and its N except on a nitride, are crowded as its other fragments are. No other solid has a surface of its own, so the model can miss the growth of an oxide that ends a real window. The cycles ended sooner only where they repeated exactly, or were very slow to integrate. Any others are marked as still changing if their deposit varied by over 5% plus 0.005 atoms a nm² in the last 30, unless they swing. A swing's mean can depend on the time steps. The metal and each calculated compound of the film's two elements can grow, with no barrier to nucleation or to mixing, though a bare metal atom reaches a compound only through its pure solid, and one atomic layer of the earlier film can react in each cycle, or in the whole of a reactant's run by itself. Many windows rest on that depth. Si or B that nothing takes up stays adsorbed, so its dose limits itself by assumption. Bare foreign adatoms that are under 1e-20 a site name no solid, unless the face also holds islands of them, or bare carbon chains.", "crowding": "A fragment's binding weakens as in DFT's layers of it, or of one with the same two or more atoms other than H, and steeply beyond the densest, which a small cell can make too sharp for a large ligand. Any other, and NH3, is raised by the layer's spreading pressure times its van der Waals footprint, and if it's volatile by at most its binding. Any attraction in DFT's layers is left out, unless single atoms gather into islands. A gas with a calculated vapour pressure counts as volatile above 1e-4 Pa, a sharp switch that can itself start or stop the growth. Only this cycle's own layers lend their curves, so another cycle on this face may crowd the same fragment differently. A molecule that may lie on top of the layer takes almost no room, so one that evaporates slowly can pile up past a layer. A metal complex's saddle is raised as its reactants are, and any other by the mean of its two sides. There are no hydrogen bonds between unlike species, so NH3 and H2O are hindered too much. In 5678 of our rev-vdW-DF2 calculations of a fragment or a saddle in a layer of another, made after this rule was chosen, the mean rise was 0.52 eV, and 0.80 eV by this rule, whose mean error was 0.50 eV (77% of the rises' mean size). 40% of those layers were of O, CO, Cl or F, and 75% on pure metals. A full layer can jam, since a step's products need their whole size in it, which can give a false lack of growth. Growth can be very sensitive to those sizes: making one residue 7% smaller cut one cycle's a hundredfold, and giving fragments that differ only in H their own sizes, in place of one, moved some onsets by over 200 K, in several functionals alike. The model also assumes that H crowds only H, that bare metal atoms crowd only each other, that a co-reactant's own O, N, halogen, Si, B, Al or Zn species crowd only each other (but for O beside a halide or oxide precursor), and that all the rest crowd each other. In DFT's layers those groups do crowd each other. The assumption stands in for a real layer's defects and for reactions on top of it, so the groups' amounts can add up to more than a real face holds. One further run has a single group. Where a layer was calculated in two cells, and its lone fragment binds more strongly in the wider one than in the narrower, that gain is left out, as is any smaller repulsion."}, "checks_against_measurements": ["This model missed our pass mark against published processes (70% of each outcome right, and temperatures within 50 K, better than guessing their median and 75% in order). So did an earlier version, whose cases guided its changes. It ran at its own doses, on flat faces, and is fitted to no case, but wasn't built blind to any. Growth counted, self-limited or not, at any temperature that the paper tried, unless one foreign solid stayed favoured. The figures are rev-vdW-DF2's. Its new cases are too few for a pass. Of 6 processes that grew the metal, it grew it in 3, but all of those are just old cases with one more dose. In 6 that grew an oxide or a nitride, it grew no metal, but nothing else either. For 7 precursors, its temperatures of decomposition were a mean 219 K from the published ones (42% of the absolute temperature; +162 K with its sign), or 120 K (23%; +40 K) if their carbon can become graphite, against 85 K for guessing their median. Many of the published ones are only upper bounds, and one is disputed. On the old cases, which are no test of the changes, it grew the metal in 19 of the 24 that did (RPBE in 4, and rev-vdW-DF2 in 2 if every adsorbate crowds every other), and wrongly in 3 of the 11 that didn't. It was off by 78 K (16%; +58 K) in 18 lowest reported temperatures of growth, against 47 K for guessing, and by 267 K (50%; +255 K) in 8 of decomposition, or 126 K (24%; +37 K) with graphite, against 86 K. Temperatures outside 50 to 650 °C count as those ends, and without graphite 9 of the 15 precursors didn't decompose below 650 °C. Most of the processes that grew the metal burn the ligands of Ru, Rh or Ir, and none confirms the model's growth from a chloride, or of a silicide or an aluminide.", "Against the tabulated enthalpies of 26 whole reactions of 12 precursors (halides, carbonyls and RuO₄), for each molecule of precursor, the mean absolute error was 1.57 eV (47% of the mean size) in rev-vdW-DF2, 1.59 (47%) in r²SCAN+rVV10, 1.94 (57%) in optB88-vdW and 1.76 (52%) in RPBE. Every one was too far uphill in every method, so the methods' spread doesn't show this error. VASP repeated three of them in all but RPBE, and was a further 0.05 to 0.36 eV uphill (2% to 13% of the error). In rev-vdW-DF2, 93 differences between them of over 0.3 eV (5.1 on average) were 15% off, and 95% had the right sign. So rev-vdW-DF2 missed our pass mark (0.5 eV and 15%). For 3 that burn two precursors' ligands, the mean absolute error was 5.53 eV (8.9% of the mean size) in rev-vdW-DF2, 4.46 (7.1%) in r²SCAN+rVV10, 5.67 (9.1%) in optB88-vdW and 4.88 (7.8%) in RPBE. So rev-vdW-DF2 missed our pass mark (the same).", "Against 15 barriers of small molecules on Ru, Rh, Ir and NiAl, derived from measurements (three are those of functionals that match molecular beams, one of them RPBE), the mean absolute error was 0.41 eV (46% of the mean size) in rev-vdW-DF2, 0.50 (55%) in r²SCAN+rVV10, 0.35 (39%) in optB88-vdW and 0.16 (18%) in RPBE. On average rev-vdW-DF2 put the 7 from the gas 0.56 eV (77%) too low, the 5 splittings on the surface 0.29 eV (31%) too low and the 3 recombinations 0.28 eV (22%) too high. In rev-vdW-DF2, 29 differences between them of over 0.2 eV (0.87 on average) were 58% off, and 86% had the right sign. So rev-vdW-DF2 missed our pass mark (0.2 eV and 25%, with differences under 50% off and 85% right in sign). RPBE met it. Trends between faces are barely tested. No measured case had a halogen, a precursor or a large ligand, or was on Mo or a silicide.", "Against 9 binding energies of H, O and small molecules on Ru, Rh and Ir, derived from measurements, the mean absolute error was 0.33 eV (29% of the mean size) in rev-vdW-DF2, 0.49 (43%) in r²SCAN+rVV10, 0.33 (29%) in optB88-vdW and 0.29 (25%) in RPBE. In rev-vdW-DF2, all of them were too strong. RPBE's error is mostly that of NH₃ and two alkanes, which it binds too weakly or not at all. In rev-vdW-DF2, 7 differences between them of over 0.2 eV (0.61 on average) were 25% off, and 100% had the right sign. So rev-vdW-DF2 missed our pass mark (0.2 eV and 25%, with differences under 50% off and 85% right in sign). Trends between faces are barely tested. No measured case had a halogen, a precursor or a large ligand, or was on Mo or a compound."], "this_network": {"fragments": 105, "steps": {"with a saddle": 144, "with no saddle on their lowest proposed path": 7, "with an estimated top": 5, "dropped, since a fragment of theirs falls apart by itself": 1}, "layers": 19}, "how_steps_are_given": "Each functional's list is the reaction energy and the barrier (electronic, in eV), and log10 of the rate constant per second at 200, 300 and 400 °C. All are for the bare face, and count from reactants that lie apart, so crowding changes them. A rate is the constant times each reactant's coverage, and a landing's is for one site at its dose's pressure. The bonds and the prefactor are rev-vdW-DF2's, and the prefactor goes with the electronic barrier at 300 °C. The lists of fastest steps rank only scissions, chosen transfers and desorption, and not additions or most other reverse steps, which may be faster.", "cycle": {"simulation": "rev-vdW-DF2's at 450 °C", "outcome": "self-limited growth, with solid Si3N4 favoured", "its last cycle's balance for each Mo atom, to two figures, without traces but with side reactions, which an endless supply of gas can make huge": "Mo((CH3)3CN)2(N(CH3)2)2(g) + 4 Si2Cl6(g) + 5.9 H2(g) → MoSi2(s) + 2 CH3C(CH2)CH3(g) + 2 CH3NCH2(g) + 6.1 SiCl2(g) + 0.37 N2(g) + 12 HCl(g) + 1.2 NH3(g)", "route": "One closed route along that cycle's net flows, for one unit of MoSi2. Others run beside it, so its net reaction needn't be the balance.", "net": {"reaction": "Mo((CH3)3CN)2(N(CH3)2)2(g) + Si2Cl6(g) + 4 H2(g) → MoSi2(s) + 2 CH3C(CH2)CH3(g) + 2 CH3NCH2(g) + 6 HCl(g) + 2 NH3(g)", "electronic energy, and free energy at 200, 300 and 400 °C with each gas at 1 bar, in eV": {"rev-vdW-DF2": [5.22, 0.51, -0.43, -1.37], "r²SCAN+rVV10": [5.46, 0.76, -0.19, -1.12], "optB88-vdW": [6.05, 1.34, 0.4, -0.54], "RPBE": [3.62, -1.09, -2.03, -2.97]}, "agreement": "The functionals disagree on the sign at 300 °C, where they differ by up to 2.43 eV, or 319% of its mean size.", "by_other_methods": {"about": "Enthalpy at 298 K, partly from measurement. The gases and the solid's free atoms are in each method, in Gaussians, with rev-vdW-DF2's vibrations. The atoms condense by their elements' measured enthalpies of sublimation (CRC Handbook, 2000), and a compound forms from its elements in rev-vdW-DF2. It has no spin–orbit coupling, whose lowering of a heavy atom would put deposition further downhill. No rate or simulation uses it. Against the tabulated enthalpies of 12 reductions of gaseous halides and oxides by H₂, the mean absolute error was 0.46 eV (20% of the mean size) in ωB97M-V, 0.55 (23%) in ωB97M(2) and 0.35 (15%) in CCSD(T). So ωB97M-V missed our pass mark (0.5 eV and 15%). On the 26 reactions by which the slabs' methods were checked, the mean absolute error was 0.72 eV (21% of the mean size) in ωB97M-V, 0.85 (25%) in ωB97M(2) and 0.32 (9.4%) in CCSD(T). On the 3 that burn ligands, the mean absolute error was 1.68 eV (2.7% of the mean size) in ωB97M-V, 1.68 (2.7%) in ωB97M(2) and 0.32 (2.1%) in CCSD(T) (on the 1 that gave a value). No scored case had Rh or Ir.", "enthalpy_at_25_°C_eV": {"ωB97M-V": 3.45, "ωB97M(2)": 4.35}}}, "doses": [{"dose": "Mo((CH3)3CN)2(N(CH3)2)2", "sum": "3/7 MoSi2(s) + Mo((CH3)3CN)2(N(CH3)2)2(g) → 2/7 Mo5Si3(s) + 2 CH3C(CH2)CH3(g) + 2 CH3NCH2(g) + 2 H2(g) + 2 N*", "steps": [{"step": "Mo((CH3)3CN)2(N(CH3)2)2(g) → Mo((CH3)3CN)2(N(CH3)2)2*", "rev-vdW-DF2": [-3.08, 0.0, 3.7, 3.6, 3.6], "r²SCAN+rVV10": [-3.47, 0.0, 3.7, 3.6, 3.6], "optB88-vdW": [-3.25, 0.0, 3.7, 3.6, 3.6], "RPBE": [-0.06, 0.0, -7.0, -6.8, -6.7]}, {"step": "Mo((CH3)3CN)2(N(CH3)2)2* → Mo((CH3)3CN)2(N(CH3)2)* + N(CH3)2*", "rev-vdW-DF2": [-1.5, 0.3, 9.8, 10.4, 10.8], "r²SCAN+rVV10": [-1.59, 0.36, 9.3, 9.9, 10.4], "optB88-vdW": [-1.4, 0.3, 9.8, 10.4, 10.8], "RPBE": [-1.81, 0.23, 10.6, 11.0, 11.3], "bonds_at_the_saddle": "Mo–N 3.82 Å", "log10_prefactor": 13.0}, {"step": "Mo((CH3)3CN)2(N(CH3)2)* → Mo((CH3)3CN)2* + N(CH3)2*", "rev-vdW-DF2": [-0.67, 0.38, 9.8, 10.5, 10.9], "r²SCAN+rVV10": [-0.84, 0.49, 8.6, 9.5, 10.1], "optB88-vdW": [-0.62, 0.37, 9.9, 10.6, 11.0], "RPBE": [-0.71, 0.24, 11.3, 11.7, 12.0], "bonds_at_the_saddle": "Mo–N 2.98 Å", "log10_prefactor": 13.8}, {"step": "Mo((CH3)3CN)2* → Mo((CH3)3CN)* + (CH3)3CN*", "rev-vdW-DF2": [-0.15, 1.24, -0.8, 1.5, 3.1], "r²SCAN+rVV10": [-0.09, 1.34, -1.8, 0.6, 2.4], "optB88-vdW": [-0.14, 1.24, -0.7, 1.5, 3.1], "RPBE": [-0.35, 1.39, -2.4, 0.2, 2.0], "bonds_at_the_saddle": "Mo–N 2.51 Å", "log10_prefactor": 12.4}, {"step": "Mo((CH3)3CN)* → Mo(CH3C(CH2)(CH3)N)* + H*", "rev-vdW-DF2": [-0.11, 1.04, 2.8, 4.5, 5.7], "r²SCAN+rVV10": [-0.06, 1.13, 1.9, 3.7, 5.0], "optB88-vdW": [-0.12, 1.11, 2.1, 3.9, 5.2], "RPBE": [-0.08, 1.16, 1.5, 3.5, 4.8], "bonds_at_the_saddle": "C–H 1.78 Å", "log10_prefactor": 13.7}, {"step": "Mo(CH3C(CH2)(CH3)N)* → Mo* + CH3C(CH2)(CH3)N*", "note": "Its lowest proposed path only rose, with no saddle, so the barrier is a lower bound for that path.", "rev-vdW-DF2": [-0.03, 0.88, 2.9, 4.5, 5.7], "r²SCAN+rVV10": [-0.14, 0.69, 5.0, 6.2, 7.1], "optB88-vdW": [-0.04, 0.87, 3.0, 4.6, 5.8], "RPBE": [0.33, 1.3, -1.6, 0.8, 2.5], "log10_prefactor": 12.3}, {"step": "(CH3)3CN* → CH3C(CH2)(CH3)N* + H*", "rev-vdW-DF2": [-0.4, 1.81, -5.0, -1.9, 0.3], "r²SCAN+rVV10": [-0.52, 1.79, -4.8, -1.7, 0.5], "optB88-vdW": [-0.41, 1.91, -6.0, -2.7, -0.4], "RPBE": [-0.38, 1.85, -5.4, -2.2, 0.0], "bonds_at_the_saddle": "C–H 1.47 Å", "log10_prefactor": 14.1}, {"step": "CH3C(CH2)(CH3)N* → CH3C(CH2)CH3* + N*", "times": "2", "rev-vdW-DF2": [0.18, 0.8, 5.9, 7.4, 8.4], "r²SCAN+rVV10": [0.17, 0.87, 5.2, 6.8, 7.9], "optB88-vdW": [0.14, 0.74, 6.6, 7.9, 8.8], "RPBE": [0.06, 0.57, 8.4, 9.4, 10.1], "bonds_at_the_saddle": "C–N 2.62 Å", "log10_prefactor": 14.4}, {"step": "CH3C(CH2)CH3* → CH3C(CH2)CH3(g)", "times": "2", "rev-vdW-DF2": [1.19, 1.19, 6.0, 8.1, 9.5], "r²SCAN+rVV10": [1.34, 1.34, 4.4, 6.7, 8.4], "optB88-vdW": [1.19, 1.19, 5.9, 8.0, 9.4], "RPBE": [0.23, 0.23, 13.0, 13.1, 13.1], "log10_prefactor": 18.5}, {"step": "N(CH3)2* → CH3NCH2* + H*", "times": "2", "rev-vdW-DF2": [0.32, 1.15, 1.5, 3.4, 4.7], "r²SCAN+rVV10": [0.26, 1.2, 0.9, 2.9, 4.3], "optB88-vdW": [0.31, 1.17, 1.2, 3.1, 4.5], "RPBE": [0.48, 1.32, -0.3, 1.9, 3.4], "bonds_at_the_saddle": "C–H 1.75 Å", "log10_prefactor": 13.5}, {"step": "CH3NCH2* → CH3NCH2(g)", "times": "2", "rev-vdW-DF2": [1.63, 1.63, 1.2, 4.1, 6.1], "r²SCAN+rVV10": [1.82, 1.82, -0.8, 2.5, 4.7], "optB88-vdW": [1.66, 1.66, 1.0, 3.9, 5.9], "RPBE": [0.84, 0.84, 9.7, 11.1, 12.0], "log10_prefactor": 18.5}, {"step": "2 H* → H2*", "times": "2", "rev-vdW-DF2": [0.98, 1.68, -3.9, -0.9, 1.2], "r²SCAN+rVV10": [1.19, 1.86, -5.8, -2.5, -0.1], "optB88-vdW": [1.0, 1.76, -4.7, -1.6, 0.6], "RPBE": [0.97, 1.75, -4.6, -1.5, 0.7], "bonds_at_the_saddle": "H–H 0.95 Å", "log10_prefactor": 13.8}, {"step": "H2* → H2(g)", "times": "2", "rev-vdW-DF2": [0.06, 0.06, 11.5, 11.4, 11.4], "r²SCAN+rVV10": [0.06, 0.06, 11.5, 11.5, 11.4], "optB88-vdW": [0.08, 0.08, 11.3, 11.3, 11.2], "RPBE": [-0.02, 0.0, 12.3, 12.1, 12.0], "log10_prefactor": 12.0}, {"step": "Mo* → Mo(s)", "reaction_energy_eV": {"rev-vdW-DF2": -0.7, "r²SCAN+rVV10": -0.64, "optB88-vdW": -0.71, "RPBE": -0.48}}, {"step": "5/7 MoSi2(s) → 1/7 Mo5Si3(s) + Si*", "times": "2", "reaction_energy_eV": {"rev-vdW-DF2": 0.59, "r²SCAN+rVV10": 0.69, "optB88-vdW": 0.53, "RPBE": 0.58}}, {"step": "1/2 Mo(s) + Si* → 1/2 MoSi2(s)", "times": "2", "reaction_energy_eV": {"rev-vdW-DF2": -0.72, "r²SCAN+rVV10": -0.85, "optB88-vdW": -0.66, "RPBE": -0.72}}]}, {"dose": "Si2Cl6", "sum": "2/7 Mo5Si3(s) + Si2Cl6(g) → 10/7 MoSi2(s) + 6 Cl*", "steps": [{"step": "Si2Cl6(g) → Si2Cl6*", "rev-vdW-DF2": [-0.58, 0.0, 4.7, 4.7, 4.6], "r²SCAN+rVV10": [-0.6, 0.0, 4.7, 4.7, 4.6], "optB88-vdW": [-0.73, 0.0, 4.7, 4.7, 4.6], "RPBE": [0.38, 0.38, -3.9, -3.0, -2.3]}, {"step": "Si2Cl6* → SiCl2SiCl3* + Cl*", "rev-vdW-DF2": [-1.52, 0.31, 8.9, 9.5, 9.9], "r²SCAN+rVV10": [-1.62, 0.45, 7.4, 8.2, 8.8], "optB88-vdW": [-1.53, 0.3, 8.9, 9.5, 9.9], "RPBE": [-1.38, 0.79, 3.8, 5.2, 6.3], "bonds_at_the_saddle": "Cl–Si 2.18 Å", "log10_prefactor": 12.2}, {"step": "SiCl2SiCl3* → SiCl3* + SiCl2*", "note": "Its top isn't a converged saddle, but is held where a learned potential's was.", "rev-vdW-DF2": [-0.51, 0.56, 6.4, 7.4, 8.1], "r²SCAN+rVV10": [-0.58, 0.67, 5.2, 6.4, 7.3], "optB88-vdW": [-0.43, 0.7, 4.9, 6.2, 7.1], "RPBE": [-0.37, 1.0, 1.7, 3.5, 4.8], "log10_prefactor": 12.3}, {"step": "SiCl3* → SiCl2* + Cl*", "rev-vdW-DF2": [-0.32, 0.23, 10.1, 10.5, 10.8], "r²SCAN+rVV10": [-0.35, 0.3, 9.3, 9.8, 10.2], "optB88-vdW": [-0.26, 0.34, 8.8, 9.5, 9.9], "RPBE": [-0.12, 0.61, 6.0, 7.1, 7.9], "bonds_at_the_saddle": "Cl–Si 2.62 Å", "log10_prefactor": 12.5}, {"step": "SiCl2* → SiCl* + Cl*", "times": "2", "rev-vdW-DF2": [-0.26, 0.29, 9.4, 10.0, 10.4], "r²SCAN+rVV10": [-0.31, 0.37, 8.6, 9.3, 9.8], "optB88-vdW": [-0.18, 0.32, 9.1, 9.7, 10.1], "RPBE": [-0.37, 0.32, 9.2, 9.8, 10.2], "bonds_at_the_saddle": "Cl–Si 2.32 Å", "log10_prefactor": 12.6}, {"step": "SiCl* → Cl* + Si*", "times": "2", "rev-vdW-DF2": [-0.59, 0.3, 9.5, 10.1, 10.4], "r²SCAN+rVV10": [-0.56, 0.52, 7.2, 8.1, 8.8], "optB88-vdW": [-0.61, 0.23, 10.3, 10.7, 11.0], "RPBE": [-0.62, 0.35, 9.0, 9.6, 10.1], "bonds_at_the_saddle": "Si–Cl 2.22 Å", "log10_prefactor": 12.7}, {"step": "1/7 Mo5Si3(s) + Si* → 5/7 MoSi2(s)", "times": "2", "reaction_energy_eV": {"rev-vdW-DF2": -0.59, "r²SCAN+rVV10": -0.69, "optB88-vdW": -0.53, "RPBE": -0.58}}]}, {"dose": "H2", "sum": "6 H2(g) + 6 Cl* + 2 N* → 6 HCl(g) + 2 NH3(g)", "steps": [{"step": "H2(g) → H2*", "times": "6", "rev-vdW-DF2": [-0.06, 0.0, 5.8, 5.7, 5.7], "r²SCAN+rVV10": [-0.06, 0.0, 5.8, 5.7, 5.7], "optB88-vdW": [-0.08, 0.0, 5.8, 5.7, 5.7], "RPBE": [0.02, 0.02, 5.8, 5.7, 5.7]}, {"step": "H2* → 2 H*", "times": "6", "rev-vdW-DF2": [-0.98, 0.7, 3.0, 4.2, 4.9], "r²SCAN+rVV10": [-1.19, 0.66, 3.4, 4.5, 5.2], "optB88-vdW": [-1.0, 0.76, 2.4, 3.6, 4.5], "RPBE": [-0.97, 0.78, 2.2, 3.4, 4.3], "bonds_at_the_saddle": "H–H 0.95 Å", "log10_prefactor": 10.3}, {"step": "Cl* + H* → HCl*", "times": "6", "rev-vdW-DF2": [1.75, 1.96, -7.1, -3.6, -1.1], "r²SCAN+rVV10": [1.94, 2.19, -9.5, -5.5, -2.7], "optB88-vdW": [1.8, 2.05, -8.0, -4.3, -1.7], "RPBE": [1.74, 2.02, -7.7, -4.0, -1.5], "bonds_at_the_saddle": "Cl–H 1.47 Å", "log10_prefactor": 13.7}, {"step": "HCl* → HCl(g)", "times": "6", "rev-vdW-DF2": [0.27, 0.27, 11.5, 11.9, 12.1], "r²SCAN+rVV10": [0.29, 0.29, 11.3, 11.7, 12.0], "optB88-vdW": [0.3, 0.3, 11.2, 11.6, 11.9], "RPBE": [-0.01, 0.0, 13.0, 13.1, 13.1], "log10_prefactor": 14.2}, {"step": "H* + N* → NH*", "times": "2", "rev-vdW-DF2": [0.03, 1.3, -0.2, 2.1, 3.7], "r²SCAN+rVV10": [0.06, 1.43, -1.6, 1.0, 2.8], "optB88-vdW": [0.09, 1.39, -1.2, 1.3, 3.1], "RPBE": [0.07, 1.35, -0.7, 1.7, 3.4], "bonds_at_the_saddle": "N–H 1.57 Å", "log10_prefactor": 13.6}, {"step": "NH* + H* → NH2*", "times": "2", "rev-vdW-DF2": [0.12, 1.8, -5.0, -1.8, 0.4], "r²SCAN+rVV10": [0.12, 1.85, -5.7, -2.3, 0.0], "optB88-vdW": [0.15, 1.88, -6.0, -2.6, -0.2], "RPBE": [-0.11, 1.81, -5.2, -1.9, 0.3], "bonds_at_the_saddle": "N–H 1.56 Å", "log10_prefactor": 14.0}, {"step": "NH2* + H* → NH3*", "times": "2", "rev-vdW-DF2": [0.58, 1.45, -2.7, -0.1, 1.8], "r²SCAN+rVV10": [0.64, 1.57, -4.0, -1.2, 0.8], "optB88-vdW": [0.67, 1.54, -3.7, -0.9, 1.1], "RPBE": [0.58, 1.54, -3.7, -0.9, 1.1], "bonds_at_the_saddle": "N–H 1.47 Å", "log10_prefactor": 12.6}, {"step": "NH3* → NH3(g)", "times": "2", "rev-vdW-DF2": [0.94, 0.94, 6.5, 8.0, 9.0], "r²SCAN+rVV10": [1.09, 1.09, 4.9, 6.7, 8.0], "optB88-vdW": [0.91, 0.91, 6.8, 8.2, 9.2], "RPBE": [0.59, 0.59, 10.2, 11.1, 11.7], "log10_prefactor": 16.3}]}]}, "competing_reactions": {"fastest_steps_of_each_reactant_and_ligand": {"Mo((CH3)3CN)2(N(CH3)2)2*": [{"step": "Mo((CH3)3CN)2(N(CH3)2)2* → Mo((CH3)3CN)2(N(CH3)2)* + N(CH3)2*", "values": "as above"}, {"step": "Mo((CH3)3CN)2(N(CH3)2)2* + H* → Mo((CH3)3CN)2(N(CH3)2)* + HN(CH3)2*", "rev-vdW-DF2": [-1.14, 1.59, -2.4, 0.4, 2.4], "r²SCAN+rVV10": [-1.21, 1.73, -4.0, -0.9, 1.3], "optB88-vdW": [-0.95, 1.68, -3.4, -0.4, 1.8], "RPBE": [-1.35, 1.57, -2.3, 0.5, 2.5], "bonds_at_the_saddle": "Mo–N 3.65 Å, N–H 1.45 Å", "log10_prefactor": 14.4}, {"step": "Mo((CH3)3CN)2(N(CH3)2)2* → Mo((CH3)3CN)2(CH3NCH2)(N(CH3)2)* + H*", "rev-vdW-DF2": [0.04, 1.36, -2.2, 0.2, 1.8], "r²SCAN+rVV10": [-0.03, 1.47, -3.3, -0.8, 1.0], "optB88-vdW": [0.07, 1.39, -2.4, 0.0, 1.7], "RPBE": [-0.18, 2.11, -10.1, -6.4, -3.7], "bonds_at_the_saddle": "C–H 1.62 Å", "log10_prefactor": 12.2}, {"step": "Mo((CH3)3CN)2(N(CH3)2)2* → Mo((CH3)3CN)2(N(CH3)2)2(g)", "rev-vdW-DF2": [3.08, 3.08, -8.6, -3.1, 0.7], "r²SCAN+rVV10": [3.47, 3.47, -12.7, -6.5, -2.1], "optB88-vdW": [3.25, 3.25, -10.4, -4.6, -0.5], "RPBE": [0.06, 0.06, 13.0, 13.1, 13.1], "log10_prefactor": 24.0}], "Si2Cl6*": [{"step": "Si2Cl6* → Si2Cl6(g)", "rev-vdW-DF2": [0.58, 0.58, 11.4, 12.3, 12.9], "r²SCAN+rVV10": [0.6, 0.6, 11.3, 12.2, 12.8], "optB88-vdW": [0.73, 0.73, 9.8, 11.0, 11.8], "RPBE": [-0.38, 0.0, 13.0, 13.1, 13.1], "log10_prefactor": 17.4}, {"step": "Si2Cl6* → SiCl2SiCl3* + Cl*", "values": "as above"}, {"step": "Si2Cl6* → 2 SiCl3*", "note": "Its top isn't a converged saddle, but is held where a learned potential's was.", "rev-vdW-DF2": [-1.7, 0.51, 6.9, 7.8, 8.5], "r²SCAN+rVV10": [-1.85, 0.69, 5.0, 6.3, 7.2], "optB88-vdW": [-1.69, 0.52, 6.9, 7.8, 8.5], "RPBE": [-1.63, 0.99, 1.8, 3.6, 4.9], "log10_prefactor": 12.3}], "H2*": [{"step": "H2* → H2(g)", "values": "as above"}, {"step": "H2* → 2 H*", "values": "as above"}], "(CH3)3CN*": [{"step": "(CH3)3CN* → CH3C(CH2)(CH3)N* + H*", "values": "as above"}], "N(CH3)2*": [{"step": "N(CH3)2* → CH3NCH2* + H*", "values": "as above"}]}, "the_precursor_alone": {"about": "One dose and purge of the precursor on the clean face at 400 °C, in rev-vdW-DF2's simulation.", "gases_given_off_less_taken_up_per_nm2": {"CH3NCH2(g)": 9.3, "CH3C(CH2)CH3(g)": 7.7, "H2(g)": 6.6, "Mo((CH3)3CN)2(N(CH3)2)2(g)": -4.7, "(CH3)3CNH2(g)": 1.7, "HN(CH3)2(g)": 0.16, "NH3(g)": 0.027}, "left_on_each_nm2": {"N*": 7.7, "H*": 0.12}, "one_of_its_routes": "3/7 MoSi2(s) + Mo((CH3)3CN)2(N(CH3)2)2(g) → 2/7 Mo5Si3(s) + (CH3)3CNH2(g) + CH3C(CH2)CH3(g) + 2 CH3NCH2(g) + 1/2 H2(g) + N*", "steps": [{"step": "Mo((CH3)3CN)2(N(CH3)2)2(g) → Mo((CH3)3CN)2(N(CH3)2)2*", "values": "as above"}, {"step": "Mo((CH3)3CN)2(N(CH3)2)2* → Mo((CH3)3CN)2(N(CH3)2)* + N(CH3)2*", "values": "as above"}, {"step": "Mo((CH3)3CN)2(N(CH3)2)* → Mo((CH3)3CN)2* + N(CH3)2*", "values": "as above"}, {"step": "Mo((CH3)3CN)2* → Mo((CH3)3CN)* + (CH3)3CN*", "values": "as above"}, {"step": "Mo((CH3)3CN)* → Mo(CH3C(CH2)(CH3)N)* + H*", "values": "as above"}, {"step": "Mo(CH3C(CH2)(CH3)N)* → Mo* + CH3C(CH2)(CH3)N*", "values": "as above"}, {"step": "CH3C(CH2)(CH3)N* → CH3C(CH2)CH3* + N*", "values": "as above"}, {"step": "CH3C(CH2)CH3* → CH3C(CH2)CH3(g)", "values": "as above"}, {"step": "N(CH3)2* → CH3NCH2* + H*", "times": "2", "values": "as above"}, {"step": "(CH3)3CN* + H* → (CH3)3CNH*", "rev-vdW-DF2": [0.22, 1.66, -3.6, -0.7, 1.4], "r²SCAN+rVV10": [0.21, 1.71, -4.2, -1.1, 1.1], "optB88-vdW": [0.23, 1.73, -4.3, -1.2, 1.0], "RPBE": [-0.26, 1.62, -3.2, -0.3, 1.8], "bonds_at_the_saddle": "N–H 1.59 Å", "log10_prefactor": 14.0}, {"step": "(CH3)3CNH* + H* → (CH3)3CNH2*", "rev-vdW-DF2": [0.36, 1.37, -1.2, 1.2, 3.0], "r²SCAN+rVV10": [0.4, 1.5, -2.6, 0.1, 2.0], "optB88-vdW": [0.45, 1.45, -2.1, 0.5, 2.3], "RPBE": [0.4, 1.48, -2.4, 0.3, 2.1], "bonds_at_the_saddle": "N–H 1.54 Å", "log10_prefactor": 13.3}, {"step": "(CH3)3CNH2* → (CH3)3CNH2(g)", "rev-vdW-DF2": [1.37, 1.37, 3.7, 6.0, 7.6], "r²SCAN+rVV10": [1.51, 1.51, 2.2, 4.7, 6.5], "optB88-vdW": [1.41, 1.41, 3.3, 5.6, 7.3], "RPBE": [0.55, 0.55, 12.4, 13.1, 13.1], "log10_prefactor": 18.0}, {"step": "CH3NCH2* → CH3NCH2(g)", "times": "2", "values": "as above"}, {"step": "2 H* → H2*", "times": "1/2", "values": "as above"}, {"step": "H2* → H2(g)", "times": "1/2", "values": "as above"}, {"step": "Mo* → Mo(s)", "values": "as above"}, {"step": "5/7 MoSi2(s) → 1/7 Mo5Si3(s) + Si*", "times": "2", "values": "as above"}, {"step": "1/2 Mo(s) + Si* → 1/2 MoSi2(s)", "times": "2", "values": "as above"}]}, "by_thermodynamics": {"about": "Each reactant's most favourable overall reaction by itself or with the film, whatever its rate, among the calculated solids and this network's gases, by rev-vdW-DF2's free energy at 300 °C.", "Mo((CH3)3CN)2(N(CH3)2)2": {"reaction": "13/6 MoSi2(s) + Mo((CH3)3CN)2(N(CH3)2)2(g) → Si3N4(s) + 19/6 MoC(s) + 4/3 SiC(s) + 15/2 CH4(g)", "electronic energy, and free energy at 200, 300 and 400 °C with each gas at 1 bar, in eV": {"rev-vdW-DF2": [-10.04, -14.23, -14.95, -15.66], "r²SCAN+rVV10": [-10.97, -15.16, -15.88, -16.59], "optB88-vdW": [-10.77, -14.96, -15.68, -16.39], "RPBE": [-8.23, -12.43, -13.14, -13.85]}, "agreement": "The functionals agree on the sign at 300 °C, where they differ by up to 2.74 eV, or 18% of its mean size."}, "Si2Cl6": {"reaction": "Si2Cl6(g) → 1/2 Si(s) + 3/2 SiCl4(g)", "electronic energy, and free energy at 200, 300 and 400 °C with each gas at 1 bar, in eV": {"rev-vdW-DF2": [-0.11, -0.37, -0.41, -0.46], "r²SCAN+rVV10": [-0.16, -0.42, -0.46, -0.51], "optB88-vdW": [-0.07, -0.33, -0.38, -0.42], "RPBE": [-0.11, -0.38, -0.42, -0.47]}, "agreement": "The functionals agree on the sign at 300 °C, where they differ by up to 0.08 eV, or 19% of its mean size."}, "H2": "none"}, "decomposition_in_the_gas": {"method": "Single points in Gaussian bases in our DFT code, on PBE0-D3(BJ) structures, for the single steps that a search with the learned potential OrbMol-v2 found likeliest. Saddles have transition-state theory's rates, and bonds that break without one a ceiling, from rejoining at every collision. The rates are for 10 Pa of the vapour in 100 Pa of N2, and are forward ones alone, so less is lost where the products rejoin. Surfaces, chains and routes of several steps aren't counted, and can be far faster. Against 5 measured rates of silanes' and aluminium alkyls' eliminations at high pressure, the rates were off by a mean factor of 18.1 in ωB97M-V, 19.8 in PBE0-D3(BJ) and 86.0 in r²SCAN-D4. As free-energy barriers, in ωB97M-V, 8 differences between them of over 0.2 eV (0.68 on average) were 29% off, and 100% had the right sign. So ωB97M-V missed our pass mark (tenfold, with differences under 50% off and 85% right in sign). No transition metal's rate was checked, nor the slowing at low pressure. These rates aren't in the simulation.", "Mo((CH3)3CN)2(N(CH3)2)2": {"fastest_at_400_°C": "Mo((CH3)3CN)2(N(CH3)2)2 → Mo(CH3C(CH3)N)((CH3)3CN)(N(CH3)2)2 + CH3", "log10 of a ceiling on the calculated channels' forward rate per second at 200, 300 and 400 °C": {"ωB97M-V": [-6.4, -2.9, 0.1], "PBE0-D3(BJ)": [-5.2, -2.0, 0.5], "r²SCAN-D4": [-5.2, -1.6, 1.5], "ωB97M(2)": [-6.3, -3.0, -0.6]}}, "Si2Cl6": {"fastest_at_400_°C": "Si2Cl6 → SiCl4 + SiCl2", "log10 of the calculated channels' forward rate per second at 200, 300 and 400 °C": {"ωB97M-V": [-7.2, -3.5, -1.0], "PBE0-D3(BJ)": [-7.7, -3.9, -1.3], "r²SCAN-D4": [-7.7, -4.0, -1.3], "ωB97M(2)": [-8.3, -4.4, -1.7], "CCSD(T)": [-8.8, -4.8, -2.1]}}, "H2": {"fastest_at_400_°C": "H2 → 2 H", "log10 of a ceiling on the calculated channels' forward rate per second at 200, 300 and 400 °C": {"ωB97M-V": [-39.8, -31.6, -25.8], "PBE0-D3(BJ)": [-38.0, -30.1, -24.5], "r²SCAN-D4": [-39.4, -31.3, -25.6], "ωB97M(2)": [-39.8, -31.6, -25.8], "CCSD(T)": [-40.2, -31.9, -26.1]}}}}, "simulated_growth": {"about": "Simulated every 25 °C. Growth is the metal's atoms a nm² in the last cycle, and counts from 0.15. It's unlimited, as in chemical vapour deposition, if it's over 30 or if a dose of the precursor by itself still deposits over a quarter as much after 200 to 1,900 s of it, on the shared steps, which lack any traps or routes that this cycle's add. That deposit may then still be changing, by tenfold or more. What one reactant deposits otherwise is named at about that share, and etching is a net loss of the metal. Such rates assume an endless supply of gas. Self-limited growth needn't be saturated, since the cycle may clear the residues that stop a reactant by itself. A window is where growth is self-limited, the metal's share of the deposit is within 9 at.% of the film's, the precursor doesn't go on depositing with its residues, and no foreign solid is named. One is named only if it's favoured at the end of every dose (in unlimited growth, of the precursor's), among the elements and the incomplete set of compounds, nearly all binary, that were calculated. The face also has to hold over one atom a nm² of each of its foreign elements, even if only in whole ligands, so a solid may be favoured within a window too. Of several, the one that gains most for each of its atoms is named, though another may be more stable. Wherever growth passed those tests as self-limited, up to five cycles were also run with the precursor's dose 100 times as long, and likewise with that of any co-reactant with Al or Zn. The precursor's part of a deposit is its metal, and that co-reactant's is all the rest. Unless that part was then under 4.5 atoms a nm², or under 7.5 times the usual growth, whole runs followed with the dose 10 and 100 times as long, and one that swings gives its mean. A rise from one length to the next is steep if each usual dose's length adds over 0.15 atoms a nm², and over a quarter of the usual growth. Growth doesn't count as self-limited where that part passes 45 atoms a nm² (80 for the precursor on a metal, with a co-reactant of Si or B, or with one of Al or Zn where the precursor alone deposits under 0.15) with or after a steep rise, even if it then levels off. Where the hundredfold dose gave under 45, but over 13.5 and over 22.5 times the usual growth, a dose 1,000 times as long was run too, which counts only if its own rise is steep. All those runs start from the clean face, which a longer dose can poison sooner, so a rise can be missed. The amounts are given up to 400 °C, and not for the further runs. All four functionals put every checked deposition from a halide, a carbonyl or RuO4 too far uphill, by about half of its enthalpy's mean size, so a lack of growth, or etching, may be false even where they agree.", "doubt": "Any metal from the precursor by itself grows at this compound face's rates, though it would soon cover the face, so such growth may be false. The precursor's carbon has no sink in the model's main runs, so any that stays shuts the face, and limits the growth by assumption. A lack of deposition by the precursor alone, or a window's upper end, is therefore no sign that it's stable. In the other limit, if its carbon can also become graphite with no barrier, which may be too easy, the precursor alone first goes on depositing at 500 °C in rev-vdW-DF2. Only bare C atoms and chains become graphite, so any other fragments can jam the face, and delay that by over 100 K. Near or below the simulated amounts of N*, DFT's layers rebuild the face or react, so their saturation is unsure, and a real face may go on reacting.", "rev-vdW-DF2": {"outcomes": {"50 to 425 °C": "no growth of MoSi2, with solid Si3N4 favoured", "450 to 475 °C": "self-limited growth, with solid Si3N4 favoured", "500 °C": "self-limited growth, with solid Si3N4 favoured; the precursor by itself deposits more if its residues can form MoN", "525 to 575 °C": "unlimited growth, off the film's composition, with solid Si3N4 favoured; the precursor by itself deposits more if its residues can form MoN", "600 to 650 °C": "unlimited growth, off the film's composition, with solid MoN favoured; the precursor by itself deposits more if its residues can form MoN"}, "°C": [100, 150, 200, 250, 300, 350, 400], "Mo in a cycle": [0, 0, 0.0063, 0.026, 0, 0.012, 0.047], "Si in a cycle": [0, 0, 0, 0, 0.017, 0.024, 0.093], "Mo from the precursor alone, with no sink for its carbon": [0, 0, 0.011, 0.011, 0.011, 0, 0], "Mo from the precursor alone, if its residues can form solids, and its carbon graphite, with no barrier": [0, 0, 0.028, 0.023, 0.015, 0.0059, 0], "still_changing_in_the_last_cycle": "250 to 275 and 350 °C", "earlier_cycles_that_did_grow_where_the_last_doesn't,_if_ten_or_more": {"275 °C": 16, "300 °C": 12}, "C left in broken ligands by its first dose": [0, 0, 0, 0.0056, 0], "at_400_°C_where_the_cycles_give_no_growth": {"left_on_each_nm2": {"N*": 9.5, "Cl*": 2.5, "Si*": 0.56, "H*": 0.1}, "most_limiting_step": "NH* + H* → NH2*, in the dose and purge of H2. Its barrier on the bare face is 1.80 eV. Made ten times faster both ways, it raises the growth a few cycles later from 0.047 to 0.1, the most of 24 tried that pile up no residue. Over the last 20 of 200 more cycles the mean growth is 0.1 with that haste, and 0.047 without."}}, "r²SCAN+rVV10": {"outcomes": {"50 to 225 °C": "no growth of MoSi2, with solid Si3N4 favoured", "250 to 300 °C": "no growth of MoSi2, with solid Si3N4 favoured; the precursor by itself deposits more if its residues can form MoN", "325 to 400 °C": "no growth of MoSi2, with solid Si3N4 favoured", "425 to 575 °C": "self-limited growth, off the film's composition, with solid Si3N4 favoured", "600 to 625 °C": "self-limited growth, off the film's composition, with solid Si3N4 favoured; the precursor by itself deposits more if its residues can form MoN", "650 °C": "unlimited growth, off the film's composition, with solid Si3N4 favoured; the precursor by itself deposits more if its residues can form MoN"}, "°C": [100, 150, 200, 250, 300, 350, 400], "Mo in a cycle": [0, 0, 0.01, 0.0066, 0, 0.024, 0.085], "Si in a cycle": [0, 0, 0, 0, 0, 0.0093, 0.045], "Mo from the precursor alone, with no sink for its carbon": [0, 0, 0.021, 0.025, 0.0056, 0, 0], "the same if its residues can form solids": [0, 0, 0.025, 0.18, 0.85, 0, 0], "Mo from the precursor alone, if its residues can form solids, and its carbon graphite, with no barrier": [0, 0, 0.025, 0.18, 0.85, 0, 0], "still_changing_in_the_last_cycle": "250 °C", "earlier_cycles_that_did_grow_where_the_last_doesn't,_if_ten_or_more": {"250 °C": 13, "275 °C": 17, "300 °C": 12}, "C left in broken ligands by its first dose": [0.03, 0.4, 0.033, 0, 0, 0, 0], "at_400_°C_where_the_cycles_give_no_growth": {"left_on_each_nm2": {"N*": 11, "Cl*": 3.1, "H*": 0.75, "MoCl*": 0.22}, "most_limiting_step": "NH* + H* → NH2*, in the dose and purge of H2. Its barrier on the bare face is 1.85 eV. Made ten times faster both ways, it raises the growth a few cycles later from 0.084 to 0.16, the most of 19 tried that pile up no residue. Over the last 20 of 200 more cycles the mean growth is 0.29 with that haste, and 0.086 without."}}, "optB88-vdW": {"outcomes": {"50 to 475 °C": "no growth of MoSi2, with solid Si3N4 favoured", "500 °C": "unlimited growth, off the film's composition, with solid Si3N4 favoured", "525 to 650 °C": "unlimited growth, off the film's composition, with solid Si3N4 favoured; the precursor by itself deposits more if its residues can form MoN"}, "°C": [100, 150, 200, 250, 300, 350, 400], "Mo in a cycle": [0, 0, 0, 0.024, 0.0092, 0, 0.0051], "Si in a cycle": [0, 0, 0, 0, 0.0063, 0.039, 0.01], "Mo from the precursor alone, with no sink for its carbon": [0, 0, 0.023, 0.0055, 0.011, 0.021, 0], "Mo from the precursor alone, if its residues can form solids, and its carbon graphite, with no barrier": [0, 0, 0.027, 0.012, 0.025, 0.006, 0], "still_changing_in_the_last_cycle": "275 to 300 and 375 °C", "earlier_cycles_that_did_grow_where_the_last_doesn't,_if_ten_or_more": {"300 °C": 13, "325 °C": 14}, "C left in broken ligands by its first dose": [0, 0, 0, 0, 0.011], "at_400_°C_where_the_cycles_give_no_growth": {"left_on_each_nm2": {"N*": 11, "Cl*": 4.0, "H*": 0.27}, "most_limiting_step": "2 N* → N2*, in the dose and purge of Si2Cl6. Its barrier on the bare face is 2.87 eV. Made ten times faster both ways, it raises the growth a few cycles later from 0.0051 to 0.015, the most of 23 tried that pile up no residue. Over the last 20 of 200 more cycles the mean growth is 0.019 with that haste, and 0.005 without."}}, "RPBE": {"outcomes": {"50 to 650 °C": "no growth of MoSi2"}, "°C": [100, 150, 200, 250, 300, 350, 400], "Mo in a cycle": [0, 0, 0, 0, 0, 0, 0], "Si in a cycle": [0, 0, 0, 0, 0, 0, 0], "Mo from the precursor alone, with no sink for its carbon": [0, 0, 0, 0, 0, 0, 0], "Mo from the precursor alone, if its residues can form solids, and its carbon graphite, with no barrier": [0, 0, 0, 0, 0, 0, 0], "C left in broken ligands by its first dose": [0, 0, 0, 0, 0, 0, 0], "at_400_°C_where_the_cycles_give_no_growth": {"left_on_each_nm2": {"H*": 0.22}, "most_limiting_step": "Mo((CH3)3CN)2(N(CH3)2)2* → Mo((CH3)3CN)2(N(CH3)2)* + N(CH3)2*, in the dose and purge of Mo((CH3)3CN)2(N(CH3)2)2. Its barrier on the bare face is 0.23 eV. Made ten times faster both ways, it raises the growth a few cycles later from 8.5e-08 to 7.7e-07, the most of 25 tried that pile up no residue. Over the last 20 of 200 more cycles the mean growth is 7.7e-07 with that haste, and 8.6e-08 without."}}, "rev-vdW-DF2, if every adsorbate crowds every other": {"50 to 275 °C": "no growth of MoSi2, with solid Si3N4 favoured", "300 to 375 °C": "no growth of MoSi2, with solid Si3N4 favoured; the precursor by itself deposits more if its residues can form MoN", "400 to 450 °C": "no growth of MoSi2, with solid Si3N4 favoured", "475 °C": "unlimited growth, off the film's composition, with solid Si3N4 favoured", "500 to 650 °C": "unlimited growth, off the film's composition, with solid MoN favoured; the precursor by itself deposits more if its residues can form MoN"}, "rev-vdW-DF2, if a metal atom can join or leave the film with one halogen, as at a kink": {"50 to 425 °C": "no growth of MoSi2, with solid Si3N4 favoured", "450 to 475 °C": "self-limited growth, with solid Si3N4 favoured", "500 °C": "self-limited growth, with solid Si3N4 favoured; the precursor by itself deposits more if its residues can form MoN", "525 to 575 °C": "unlimited growth, off the film's composition, with solid Si3N4 favoured; the precursor by itself deposits more if its residues can form MoN", "600 to 650 °C": "unlimited growth, off the film's composition, with solid MoN favoured; the precursor by itself deposits more if its residues can form MoN"}}, "one_simulated_cycle": {"about": "Cycle 38 of rev-vdW-DF2's simulation at 450 °C, on each nm². Only the largest amounts are given.", "doses": [{"dose": "Mo((CH3)3CN)2(N(CH3)2)2", "gases_given_off_less_taken_up": {"CH3NCH2(g)": 0.35, "CH3C(CH2)CH3(g)": 0.35, "H2(g)": 0.33, "Mo((CH3)3CN)2(N(CH3)2)2(g)": -0.18, "HCl(g)": 0.045, "N2(g)": 0.014}, "left_after_its_purge": {"N*": 9.2, "Cl*": 1.3}, "change_in_solids": {"MoSi2(s)": -0.056, "Mo5Si3(s)": 0.046}}, {"dose": "Si2Cl6", "gases_given_off_less_taken_up": {"SiCl2(g)": 1.1, "Si2Cl6(g)": -0.72, "N2(g)": 0.029, "HCl(g)": 0.013}, "left_after_its_purge": {"N*": 9.2, "Cl*": 3.4}, "change_in_solids": {"MoSi2(s)": 0.24, "Mo5Si3(s)": -0.047}}, {"dose": "H2", "gases_given_off_less_taken_up": {"HCl(g)": 2.1, "H2(g)": -1.4, "NH3(g)": 0.22, "N2(g)": 0.023}, "left_after_its_purge": {"N*": 8.9, "Cl*": 1.4}, "change_in_solids": {}}]}, "simulated_window_up_to_400_°C": {"rev-vdW-DF2": "none", "r²SCAN+rVV10": "none", "optB88-vdW": "none", "RPBE": "none", "agreement": "No functional has one.", "rev-vdW-DF2, if every adsorbate crowds every other": "none", "rev-vdW-DF2, if a metal atom can join or leave the film with one halogen, as at a kink": "none"}}